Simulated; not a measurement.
{"step": "MoNF4* → MoNF3* + F*", "face": "β-Mo₂N(001)", "about": "Part of a network of reactions for the thermal atomic layer deposition of Mo2N on itself. The slab was cut from the crystal at rev-vdW-DF2's lattice (a = 4.244, c = 7.987 Å), and is 10.3 Å thick, with its lowest 67% of atoms held and Mo and N outermost. In rev-vdW-DF2 it had the lowest surface energy of 12 endings with the film's own formula, of 8 low-index faces that aren't polar, each in its smallest cell. In rev-vdW-DF2's tests of this slab with Cl, CO and an adatom, a finer k-mesh than the energies' moved an energy of adsorption by up to 0.03 eV (1.3%), a wider cell (where the site was the same) by 0.01 eV (0.4%), and more held layers by 0.01 eV (0.6%), where the percentages are of those energies' mean size. In rev-vdW-DF2 3.5% of the bulk crystal's phonon modes are imaginary, down to 125i cm⁻¹, so it may distort, though this slab didn't. By that functional's static energies this ending would take up more N wherever the film is stable, so a lone fragment here binds to a face that would probably be partly covered. Vibrations are taken on a rigid slab, so by the reduced mass the stretch of a bond to one of its N, other than H's, can be a quarter or more too low. The film is taken to be this form of the crystal, though it may grow in another, or be amorphous.", "method": "Plane-wave PAW DFT in our DFT code. rev-vdW-DF2 made the structures and vibrations, from starts that learned potentials proposed, and r²SCAN+rVV10, optB88-vdW and RPBE are single points on those structures. optB88-vdW is close kin to rev-vdW-DF2, so their agreement shows little, and RPBE has no dispersion, so it binds large fragments too weakly. A star marks what is adsorbed. Each fragment is alone in its cell on a clean face, where a film that grows is crowded and rough. Energies are electronic, with no zero-point energy unless they say so. The slab is Mo72N36, with its lowest 72 atoms held, in a cell of 1.08 nm² by 27.5 Å, with a dipole correction. Its k-mesh is 2×2 shifted for structures and 3×3 shifted for energies, which are extrapolated from a Gaussian smearing of 0.2 eV. Each energy had a search for lower electronic states. rev-vdW-DF2's also tested for a magnet, and the other methods have spin only where it found one. Wavenumbers are with the slab held still, so by the reduced mass the stretch of a bond to one of its atoms is too low, by up to about half where that atom is much the lighter. Reactants and products are each at their lowest found, and apart, from runs that aren't among those timed here. Atoms count as bonded within 1.22 times the sum of their covalent radii plus 0.1 Å, and hollows of different stacking aren't told apart.", "search": "The learned potential PET-MAD began 18 scans and 40 guesses with the bonds half made, and refined the lowest, which it also tried at 24 other places. Another learned potential climbed from 32 copies of the lowest tops. DFT tried 2 of the lowest paths, and a lower one may exist. Moves between sites and conformers are taken to be faster than the step. One calculator jumped between all these structures, which is the likely cause of any warning on its trajectory's energy.", "known_errors": ["Against 15 barriers of small molecules on Ru, Rh, Ir and NiAl, derived from measurements (three are those of functionals that match molecular beams, one of them RPBE), the mean absolute error was 0.41 eV (46% of the mean size) in rev-vdW-DF2, 0.50 (55%) in r²SCAN+rVV10, 0.35 (39%) in optB88-vdW and 0.16 (18%) in RPBE. On average rev-vdW-DF2 put the 7 from the gas 0.56 eV (77%) too low, the 5 splittings on the surface 0.29 eV (31%) too low and the 3 recombinations 0.28 eV (22%) too high. In rev-vdW-DF2, 29 differences between them of over 0.2 eV (0.87 on average) were 58% off, and 86% had the right sign. So rev-vdW-DF2 missed our pass mark (0.2 eV and 25%, with differences under 50% off and 85% right in sign). RPBE met it. Trends between faces are barely tested. No measured case had a halogen, a precursor or a large ligand, or was on Mo or a silicide.", "In all 26 whole reactions that were checked against tabulated enthalpies (of metal halides, carbonyls and RuO₄), all four methods put the way from the gaseous precursor to the film too far uphill, by a mean 1.6 to 1.9 eV a molecule (47% to 57% of the mean size). Their spread doesn't show this error, and how it's shared among the steps is unknown.", "A random 162 steps were searched again on PET-MAD alone, about three times as hard and from another seed. In rev-vdW-DF2 its top was over 0.1 eV lower (about 14% of a typical barrier) in 24, and that much higher in 11. Only 10 of the lower ones were converged saddles that lead to the products, and those were at most 0.5 eV lower.", "As a test of the program alone, VASP made r²SCAN+rVV10 single points on the same structures for 1099 steps of smaller fragments without spin. Its barriers differed from our DFT code's by a mean 0.004 eV (0.6% of their mean size), and by at most 0.03."], "outcome": "The top is a saddle that was converged on DFT's forces, with a negative curvature along its mode. DFT relaxations from its two sides gave the structures before and after it. Those could stop at 0.05 eV/Å, so either may be a shelf and no true minimum.", "top_above_the_reactants_eV": {"rev-vdW-DF2": 0.29, "r²SCAN+rVV10": 0.33, "optB88-vdW": 0.27, "RPBE": 0.24, "range": "0.09 eV, 32% of their mean size (0.06 eV without RPBE)"}, "reaction_energy_eV": {"rev-vdW-DF2": -0.57, "r²SCAN+rVV10": -0.6, "optB88-vdW": -0.58, "RPBE": -0.49, "range": "0.11 eV, 20% of their mean size (0.03 eV without RPBE)", "signs": "agree"}, "rates": {"about": "By transition-state theory, at kT/h over the highest in free energy of the top and the two sides, with no tunnelling, diffusion or count of equivalent paths. Where two fragments meet, a constant is per site, and is to be multiplied by both coverages. The adsorbate's atoms vibrate harmonically on a rigid slab, with imaginary modes and those under 50 cm⁻¹ raised to that, which understates the entropy of what is loosely bound.", "°C": [200, 300, 400], "forward": {"rev-vdW-DF2_zero_point_change_to_the_top_eV": -0.01, "rev-vdW-DF2_prefactor_over_the_top_at_300_°C_per_s": "5.1e+12", "log10_rate_constant_per_s": {"rev-vdW-DF2": [9.8, 10.3, 10.7], "r²SCAN+rVV10": [9.4, 10.0, 10.4], "optB88-vdW": [9.9, 10.4, 10.8], "RPBE": [10.3, 10.7, 11.0], "range": [0.9, 0.7, 0.6], "range_without_RPBE": [0.5, 0.4, 0.4]}}, "backward": {"rev-vdW-DF2_zero_point_change_to_the_top_eV": -0.01, "rev-vdW-DF2_prefactor_over_the_top_at_300_°C_per_s": "6.8e+12", "log10_rate_constant_per_s": {"rev-vdW-DF2": [3.8, 5.4, 6.5], "r²SCAN+rVV10": [3.0, 4.7, 5.9], "optB88-vdW": [3.8, 5.4, 6.5], "RPBE": [5.1, 6.5, 7.4], "range": [2.1, 1.8, 1.5], "range_without_RPBE": [0.8, 0.7, 0.6]}}}, "in_rev-vdW-DF2": {"apart": {"MoNF4*": "Mo to 4 Mo; F to 1 Mo (×3); N to 1 Mo", "MoNF3*": "Mo to 4 Mo; F to 1 Mo (×3); N to 1 Mo", "F*": "F to 1 Mo"}, "along_the_path": {"before": {"eV_against_the_top_on_the_structures_mesh": -0.3, "parting_Mo1–F2_Å": 2.33, "bonded": "Mo to 4 Mo; F to 1 Mo (×3); N to 1 Mo"}, "top": {"eV_against_the_top_on_the_structures_mesh": 0.0, "parting_Mo1–F2_Å": 3.36, "bonded": "Mo to 4 Mo; F to 1 Mo (×3); N to 1 Mo"}, "after": {"eV_against_the_top_on_the_structures_mesh": -0.11, "parting_Mo1–F2_Å": 3.83, "bonded": "Mo to 4 Mo; F to 2 Mo; F to 1 Mo (×2); N to 1 Mo"}}, "at_the_top": {"bonds_to_the_slab_Å": {"Mo1–Mo(s)": [2.84, 2.84, 2.86, 3.09], "F2–Mo(s)": [2.02], "F3–Mo(s)": [2.07], "F4–Mo(s)": [2.07], "N6–Mo(s)": [2.04]}, "own_bonds_Å": {"Mo1–F3": 2.07, "Mo1–F4": 2.07, "Mo1–F5": 1.9, "Mo1–N6": 1.73}, "bader_charge_e": -1.85, "bader_charges_e": {"Mo1": 1.74, "F2": -0.69, "F3": -0.67, "F4": -0.67, "F5": -0.61, "N6": -0.94}, "work_function_eV": {"clean": 4.15, "with_it": 5.46}, "d_band_centre_of_the_bonded_atoms_when_clean_eV": -0.3, "largest_move_of_a_slab_atom_Å": 0.18, "wavenumbers_cm-1": "98i 92 93 127 160 163 186 199 218 328 359 361 424 452 463 469 622 873", "structure_Å": "Mo1 0.00 0.00 1.80; F2 -2.61 -2.09 1.44; F3 1.31 -1.60 1.88; F4 -1.58 1.33 1.87; F5 -0.64 -0.65 3.46; N6 1.24 1.20 1.74; Mo(s) 1.41 1.37 -0.28; Mo(s) -1.65 -1.60 -0.27; Mo(s) 1.27 -1.57 -0.19; Mo(s) -1.50 1.33 -0.20"}}, "run_times": ["a search for a fragment's poses with the learned potential PET-MAD (114 atoms): 952 s on 16 vCPUs (AMD EPYC).", "a search for a step's saddles with the learned potential PET-MAD (114 atoms): 894 s on 16 vCPUs (Intel Xeon).", "rev-vdW-DF2 search for a saddle and its ends in our DFT code, with the learned potential PET-MAD choosing the steps, 2 runs (114 atoms): 513 to 1,406 s each on 16 vCPUs (AMD EPYC, Intel Xeon).", "rev-vdW-DF2 relaxation of a slab in our DFT code (108 atoms): 56 s on 16 vCPUs (AMD EPYC).", "rev-vdW-DF2 single point on a slab in our DFT code, with a search for lower electronic states, 3 runs (108 to 114 atoms): 31 to 1,487 s each on 16 vCPUs (AMD EPYC, Intel Xeon).", "r²SCAN+rVV10 single point on a slab in our DFT code, with a search for lower electronic states, 2 runs (108 to 114 atoms): 227 to 231 s each on 16 vCPUs (AMD EPYC).", "optB88-vdW single point on a slab in our DFT code, with a search for lower electronic states, 2 runs (108 to 114 atoms): 95 to 136 s each on 16 vCPUs (Intel Xeon).", "RPBE single point on a slab in our DFT code, with a search for lower electronic states, 2 runs (108 to 114 atoms): 122 to 212 s each on 16 vCPUs (Intel Xeon).", "searches for saddles and their ends with a learned potential, and not DFT (114 atoms): 20 s on one shared H100.", "rev-vdW-DF2 force constants of an adsorbate by finite differences in our DFT code (114 atoms): 956 s on 16 vCPUs (Intel Xeon)."]}